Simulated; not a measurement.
{"formula": "Ta5CrRu4", "space_group": "P4/mmm", "property": "Bader charges", "method": {"name": "r²SCAN, with Bader's analysis of the density", "program": "our DFT code", "known_error": "In our tests on over 100 crystals, our DFT code's and VASP's mean charges of an element differed by 0.01 e in the median, and by about 0.3 e at most, in perchlorates, where our DFT code's match a calculation with all the electrons."}, "notes": ["Sites are numbered by element in the order of the structure's list, and are given only where an element's atoms differ by 0.05 e or more.", "A Bader charge is not an oxidation state: in a salt it's usually smaller, and in an alloy it also counts how the atoms share the space.", "Our own script averages the atoms' charges, and gives any maximum of the density on a bond between two like atoms of a non-metal or metalloid to those atoms.", "Electrons between the atoms, as in an electride, count as an atom's unless the density has a maximum there.", "The values leave out spin–orbit coupling.", "The remaining notes are on the crystal's structure and ground state.", "r²SCAN puts the magnetic metals Cr, Fe and Co too low in energy beside many of their compounds, so one that has been made can seem unstable, most of all where that element is among its competing phases."], "caution": "The crystal's structure or ground state is in some doubt; see the notes after the results.", "structure": {"cell": {"a": 3.087, "c": 16.303}, "sites": [["Ta", "1a", 0, 0, 0], ["Ta", "2g", 0, 0, 0.206], ["Ta", "2g", 0, 0, 0.4086], ["Cr", "1d", 0.5, 0.5, 0.5], ["Ru", "2h", 0.5, 0.5, 0.1134], ["Ru", "2h", 0.5, 0.5, 0.3056]], "relaxed_in": "r²SCAN", "starting_structure": "a calculated one from the Alexandria database"}, "values": {"mean_charges_e": {"Ta": 1.02, "Cr": -0.24, "Ru": -1.22}, "charges_of_unlike_sites_e": {"Ta1": 1.05, "Ta2": 1.29, "Ta3": 0.75}, "mean_basin_volumes_Å3": {"Ta": 14.0, "Cr": 12.5, "Ru": 18.2}}, "ground_state": {"method": "r²SCAN", "program": "our DFT code", "energy_above_hull_meV_per_atom": 44, "magnetic_order": "ferromagnetic", "kind_of_order_is_decided_in_this_method": false}, "notes_on_the_results": {"notes": ["The remaining notes are on the crystal's structure and ground state.", "The magnetic order is undecided, since the lowest states are too close to rank with confidence. DFT often gives a metal weak moments that the real one lacks, so this one's may not be real."]}, "run_times": {"this_property": ["Our DFT code, r²SCAN single point with Bader charges (10 atoms, 576 k-points, spin-polarised): 90 s on 4 vCPUs (AMD EPYC)."]}}